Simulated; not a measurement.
{"formula": "RbGd2CuSe4", "space_group": "Cmcm", "property": "electronic permittivity and Born charges", "method": {"name": "HSE06 perturbation theory, with the ions held, on the structure from r²SCAN+rVV10, in its magnetic order", "program": "dft", "known_error": "In our tests of HSE06 on 15 magnetic insulators, beside four in which it gave no value or didn't finish, the electronic permittivity was typically 6% from the measured one, and no crystal's mean error was much over 10%, except in two compounds of Eu, whose values were 20 and 51% too high."}, "notes": ["The indices and the reflectance, at normal incidence, hold well below the gap and above the vibrations, and the polarisability is by Clausius and Mossotti's relation. A single permittivity is a mean over directions, and the single index and the reflectance follow from the mean electronic permittivity. The principal indices are listed lowest first, and the birefringence is their spread.", "Tensors have x along a and y in the plane of a and b, and a Born tensor is that of the atom at its site's listed position, with a row for each direction of the field. An element's sites are numbered in the structure's order.", "The structure's stability wasn't tested in HSE06.", "The remaining notes are on the crystal's structure and ground state.", "r²SCAN+rVV10 can choose the wrong magnetic order, or give one to a crystal that really has none."], "caution": "Some of these results are doubtful; see the notes after them.", "values": {"electronic_permittivity": 6.14, "refractive_index": 2.48, "principal_refractive_indices": [2.369, 2.519, 2.541], "birefringence": 0.173, "reflectance_below_the_gap": 0.181, "electronic_polarisability_Å3_per_formula_unit": 31.9, "electronic_permittivity_tensor": [[6.35, 0, 0], [0, 5.61, 0], [0, 0, 6.46]], "born_charges_e": [{"site": "Rb", "mean": 1.26, "tensor": [[1.08, 0, 0], [0, 1.52, 0], [0, 0, 1.18]]}, {"site": "Gd", "mean": 3.97, "tensor": [[4.25, 0, 0], [0, 3.51, 0.01], [0, 0.36, 4.16]]}, {"site": "Cu", "mean": 0.56, "tensor": [[0.67, 0, 0], [0, 0.49, 0], [0, 0, 0.53]]}, {"site": "Se1", "mean": -2.81, "tensor": [[-3.63, 0, 0], [0, -3.15, 0.98], [0, 0.85, -1.63]]}, {"site": "Se2", "mean": -2.24, "tensor": [[-1.68, 0, 0], [0, -1.42, 0], [0, 0, -3.6]]}, {"site": "Se3", "mean": -2.36, "tensor": [[-2.47, 0, 0], [0, -2.23, 0.43], [0, 0.57, -2.4]]}]}, "structure": {"cell": {"a": 4.139, "b": 14.245, "c": 14.341}, "sites": [["Rb", "4c", 0, 0.1089, 0.25], ["Gd", "8f", 0, 0.3655, 0.0627], ["Cu", "4c", 0, 0.8372, 0.25], ["Se", "4a", 0, 0, 0], ["Se", "4c", 0, 0.4293, 0.25], ["Se", "8f", 0, 0.2633, 0.6117]], "relaxed_in": "r²SCAN+rVV10", "starting_structure": "a measured one from the Crystallography Open Database"}, "ground_state": {"method": "r²SCAN+rVV10", "program": "dft", "energy_above_hull_meV_per_atom": 0, "magnetic_order": "antiferromagnetic"}, "notes_on_the_results": {"notes": ["Those differ slightly, which adds to the error of any difference between the runs, and can by itself fail a check.", "The field's first k-mesh was too coarse, so HSE06's response is from a finer one.", "Where the gap without exact exchange is narrow or closed, as it is here, HSE06's electronic permittivity can be far off.", "The remaining notes are on the crystal's structure and ground state.", "At its size, the gap in r²SCAN+rVV10 is typically 20 to 40% too narrow, by our tests, and can be under half the real one."]}, "run_times": {"this_property": ["HSE06 single point (16 atoms, 24 k-points, spin-polarised): 1.9 min on 16 vCPUs (AMD EPYC).", "HSE06 DFPT permittivity and Born charges with their ground state (16 atoms, 24 k-points, spin-polarised): 54 min on 32 vCPUs (AMD EPYC).", "PBEsol single point, 2 runs (16 atoms, spin-polarised): 28 s (24 k-points) and 68 s (96 k-points) on 4 vCPUs (AMD EPYC).", "PBEsol single point with band energies, 2 runs (16 atoms, 96 k-points, spin-polarised): 27 s (bands at 8 k-points) and 49 s (bands at 84 k-points) on 16 vCPUs (AMD EPYC).", "HSE06 DFPT permittivity and Born charges with their ground state (16 atoms, 96 k-points, further k-points of its own for the field's response, spin-polarised): 65 min on 32 vCPUs (Intel Xeon).", "Together these used 65 vCPU-hours."]}}